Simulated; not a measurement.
{"case": "Pt in place of Au at the interface of Au(001) on InP(001)", "method": "The results below are calculated by density functional theory, and not measured. Each follows the name of its functional. The learned potential PET-MAD relaxed 83 starting structures. From its lowest, r²SCAN in our DFT code (PAW, 500 eV, Gaussian smearing of 0.1 eV) relaxed 9 to 0.02 eV/Å on a shifted 3×3 k-mesh, and gave the listed sites' values on 5×5. The slab has a dipole correction. Its two ends are held, at the distance that PET-MAD's relaxation or else the clean cell gave, unless r²SCAN's stress across it was over 0.3 GPa and so reset that. HSE06, also in our DFT code, ran on the whole cell at r²SCAN's structures. Its value is its difference from r²SCAN on 3×3, added to r²SCAN's. Taking that on 2×2 instead moves the energies and shifts that are given by up to 0.03 eV. For 3 of HSE06's sites our DFT code warned that a state with a gap or unpaired electrons might lie lower, which wasn't pursued. Band edges are the bulk crystal's in the same functional, placed in the cell by the potential at its atoms. For the lower density, only each region's lowest site, and any undistorted rival of a distorted one, were relaxed again by r²SCAN in a wider cell, with spin where they had it and values on 3×3. The meshes leave a change of under about 0.03 eV between the densities unresolved. A site has spin only where a moment is given. Nothing has spin–orbit coupling.", "check_against_measurements": "Too few measurements were found to check this method on compounds: r²SCAN missed 5 measured shifts of the barrier, all but one by hydrogen at an unknown density, by 0.06 eV (root mean square), against 0.14 eV for guessing no change. At contacts on Si and Ge the same method failed its checks of both segregation energies and shifts. No measurement tested a segregation or partition energy at a contact on a compound, which site is lowest, the barriers themselves, or any value in HSE06 or at the lower density.", "numerical_checks": "In 24 cases at contacts, r²SCAN single points in VASP came within 0.08 eV of our DFT code's for one segregation energy each and any shift, and a finer k-mesh moved those by up to 0.04 eV. A longer search found no lower site for that energy but for a form of Se in Si that only a dense sheet can take. A slab thinner by a fifth moved four dopants' energies at one contact by up to 0.07 eV from the semiconductor's interior and 0.13 eV from the metal's.", "limits": "This is one ordered interface at 0 K, with one dopant atom in each cell. It has no steps, dislocations, vacancies, clusters or second phases, which can dominate a real sample, and nothing tests whether so much of the dopant would dissolve.", "interface": "Calculated figures here are r²SCAN's, unless another method is named. Au (fcc, space group Fm-3m, with a = 4.12 Å before straining) is laid with its (001) face on InP(001), and its [1 0 0] direction along the semiconductor's [1 1 0]. The semiconductor has r²SCAN's own lattice, and the contact is strained to fit it, by +1.3% both along that direction and across it. This orientation was picked because it fits a small cell, and needn't be the one in which a real film grows. The InP ends in a plane of 4 In. The next plane has 8 Au, and the one over it 8 Au. The bonds from the semiconductor to the contact, up to 1.2 times the sum of the covalent radii, are 16 In–Au of 2.78 to 2.93 Å. The slab has 28 Å of the semiconductor under 14 Å of the contact. The contact's far face is held on the strained crystal's sites, and is bare. Hydrogen closes 6 of the 8 bonds of the semiconductor's far face, and lone pairs fill the rest. The learned potential PET-MAD searched over where each crystal ends and how the two lie, with single atoms of Au added or removed, and r²SCAN relaxed 10 of its lowest structures. The lowest of those was taken, with chemical potentials in the middle of their range. Short anneals with that potential then found no lower arrangement of the same atoms. The search may have missed a lower structure, and kept only abrupt ones, so any mixing or further reaction of the two crystals is left out. The structure wasn't compared with a measured one.", "definitions": "The segregation energy is that of the cell with Pt on the lowest site found at the interface, less that with it on the lowest found in one side's interior, both in place of Au. It is negative where the dopant prefers the interface, which reaches from about 3.2 Å under the boundary to 4.1 Å over it. The boundary is the height at which InP, below, meets Au. The energies in sites count from that lowest site at the interface. Every cell is neutral and has one dopant, so in an interior too the dopants form a sheet. Its carriers can pass to the other side, 1 to 2 nm away, so that reference isn't a bulk crystal's at a set Fermi level. The shift is the doped cell's barrier for electrons less the clean cell's, from the electrostatic potential at the deep atoms of each side, so that it includes any band bending in the first 1 to 2 nm. The barrier for holes changes by as much the other way. A barrier lies between the Fermi level and a band edge of bulk InP, and is negative where the Fermi level is in that band. Pt was also tried as an interstitial, with DFT only where the potential put that near the lowest. Sites that replace different atoms are compared at the chemical potentials that the crystals InP and Au set. It wasn't tried in place of P or In, where it may lie lower.", "dopant_density_in_1e14_per_cm2": 1.43, "segregation_energy_eV": {"from the interior of Au": {"r2SCAN": -0.19, "HSE06": -0.31}}, "electron_barrier_shift_eV": {"r2SCAN": 0.05, "HSE06": 0.04}, "lowest_site_at_the_interface": {"relaxed_in": "r2SCAN", "place": "the first atomic layer of Au", "sort": "in place of Au", "height_over_the_boundary_A": 1.0, "neighbours": "2 In at 2.71 Å and 8 Au at 2.90 to 2.93 Å", "replaces_atom": 82}, "barriers_eV": {"r2SCAN": {"clean": {"for electrons": 0.35, "for holes": 0.68}, "doped": {"for electrons": 0.4, "for holes": 0.63}}, "HSE06": {"clean": {"for electrons": 0.46, "for holes": 0.89}, "doped": {"for electrons": 0.5, "for holes": 0.85}}}, "at_a_lower_density_in_r2SCAN": {"dopant_density_in_1e14_per_cm2": 0.72, "segregation_energy_eV": {"from the interior of Au": -0.17}, "electron_barrier_shift_eV": 0.02, "neighbours_at_the_interface": "2 In at 2.70 Å and 8 Au at 2.91 to 2.95 Å"}, "sites": [{"relaxed_in": "r2SCAN", "place": "the first atomic layer of Au", "sort": "in place of Au", "height_over_the_boundary_A": 1.0, "neighbours": "2 In at 2.71 Å and 8 Au at 2.90 to 2.93 Å", "replaces_atom": 82, "counts_as_the_interface": true, "energy_eV": {"r2SCAN": 0.0, "HSE06": 0.0}, "electron_barrier_shift_eV": {"r2SCAN": 0.05, "HSE06": 0.04}}, {"relaxed_in": "r2SCAN", "place": "the first atomic layer of Au", "sort": "in place of Au", "height_over_the_boundary_A": 1.1, "neighbours": "2 In at 2.82 Å and 8 Au at 2.82 to 2.93 Å", "replaces_atom": 79, "counts_as_the_interface": true, "energy_eV": {"r2SCAN": 0.14, "HSE06": 0.16}, "electron_barrier_shift_eV": {"r2SCAN": 0.0, "HSE06": -0.01}}, {"relaxed_in": "r2SCAN", "place": "the second atomic layer of Au", "sort": "in place of Au", "height_over_the_boundary_A": 3.0, "neighbours": "12 Au at 2.83 to 2.94 Å", "replaces_atom": 80, "counts_as_the_interface": true, "energy_eV": {"r2SCAN": 0.19}, "electron_barrier_shift_eV": {"r2SCAN": -0.01}}, {"relaxed_in": "r2SCAN", "place": "the second atomic layer of Au", "sort": "in place of Au", "height_over_the_boundary_A": 3.1, "neighbours": "12 Au at 2.83 to 2.96 Å", "replaces_atom": 83, "counts_as_the_interface": true, "energy_eV": {"r2SCAN": 0.27}, "electron_barrier_shift_eV": {"r2SCAN": 0.01}}, {"relaxed_in": "r2SCAN", "place": "the interior of Au", "sort": "in place of Au", "height_over_the_boundary_A": 7.1, "neighbours": "12 Au at 2.85 to 2.94 Å", "replaces_atom": 111, "counts_as_the_interface": false, "energy_eV": {"r2SCAN": 0.19, "HSE06": 0.31}}], "change_in_an_electrons_potential_energy": {"about": "In r²SCAN, with the dopant on that lowest site: the median over the other atoms in slices of 4 Å, against the deep atoms of InP.", "height_over_the_boundary_A": [-29, -26, -22, -18, -14, -10, -6, -2, 2, 6, 10, 14], "eV": [0.0, 0.0, 0.0, 0.0, 0.0, 0.0, 0.0, 0.0, -0.04, -0.05, -0.05, -0.04]}, "structures": {"about": "Cartesian positions in Å, both relaxed in r²SCAN. The doped one has the lowest site at the interface, and began from PET-MAD's relaxed structure. Atoms count from 1.", "cell": [[8.3535, 0.0, 0.0], [0.0, 8.3535, 0.0], [0.0, 0.0, 58.1638]], "boundary_z": 36.5, "held_atoms": [1, 2, 8, 9, 15, 16, 22, 23, 29, 30, 31, 32, 33, 34, 114, 115, 119, 120, 124, 125, 129, 130, 134, 135, 139, 140, 144, 145, 149, 150], "clean": ["P 4.171 6.384 7.728", "In 6.073 2.080 9.005", "P 6.258 4.172 10.475", "In 8.348 0.027 11.955", "P 8.349 2.090 13.452", "In 2.071 6.266 14.910", "P 2.084 0.001 16.388", "P 4.171 1.966 7.344", "In 6.446 6.257 9.005", "P 6.262 8.349 10.475", "In 8.348 4.154 11.955", "P 8.349 6.267 13.412", "In 2.096 2.089 14.910", "P 2.084 4.177 16.387", "P 8.348 6.140 7.344", "In 2.270 2.080 9.005", "P 2.085 4.172 10.475", "In 4.172 8.331 11.954", "P 4.172 2.090 13.412", "In 6.273 6.266 14.910", "P 6.261 0.001 16.388", "P 8.348 2.206 7.728", "In 1.896 6.257 9.005", "P 2.082 8.349 10.475", "In 4.172 4.204 11.955", "P 4.172 6.267 13.452", "In 6.248 2.089 14.910", "P 6.261 4.177 16.388", "H 4.171 7.615 7.033", "H 4.171 5.523 6.611", "H 4.171 3.371 7.124", "H 8.348 7.545 7.121", "H 8.348 3.435 7.030", "H 8.348 1.341 6.614", "In 4.173 4.180 17.865", "P 4.173 6.265 19.346", "In 6.260 2.088 20.821", "P 6.262 4.176 22.299", "In 8.350 -0.001 23.777", "P 8.350 2.087 25.255", "In 2.085 6.263 26.733", "P 2.086 -0.002 28.211", "In 4.174 4.174 29.689", "In 4.173 8.350 17.865", "P 4.173 2.088 19.341", "In 6.263 6.264 20.821", "P 6.262 -0.001 22.299", "In 8.350 4.175 23.777", "P 8.350 6.264 25.255", "In 2.086 2.086 26.733", "P 2.086 4.175 28.211", "In 4.174 -0.003 29.689", "In 8.349 4.174 17.865", "P 8.350 6.265 19.341", "In 2.086 2.088 20.821", "P 2.085 4.176 22.299", "In 4.173 -0.002 23.777", "P 4.174 2.087 25.255", "In 6.262 6.263 26.733", "P 6.262 -0.002 28.211", "In 8.351 4.174 29.689", "In 8.349 0.003 17.865", "P 8.350 2.088 19.346", "In 2.083 6.264 20.821", "P 2.085 -0.001 22.299", "In 4.173 4.176 23.777", "P 4.174 6.264 25.255", "In 6.262 2.086 26.733", "P 6.262 4.175 28.211", "In 8.351 -0.003 29.689", "P 8.351 6.262 31.167", "In 2.086 2.085 32.646", "P 2.086 4.173 34.131", "In 4.175 8.349 35.672", "P 4.174 6.262 31.167", "In 6.263 2.085 32.646", "P 6.263 4.174 34.131", "In 8.351 8.350 35.672", "Au 2.087 8.349 37.694", "Au -0.001 8.348 39.647", "Au 6.264 8.348 41.641", "Au -0.001 2.084 37.509", "Au 6.264 2.083 39.666", "Au 4.176 2.083 41.650", "Au 6.264 8.349 37.694", "Au 4.176 8.348 39.647", "Au 2.088 8.348 41.641", "Au 4.175 2.084 37.509", "Au 2.087 2.083 39.666", "Au -0.001 2.083 41.650", "P 8.351 2.086 31.167", "In 2.086 6.262 32.646", "P 2.086 8.350 34.131", "In 4.175 4.173 35.672", "P 4.174 2.086 31.167", "In 6.263 6.262 32.646", "P 6.263 8.350 34.131", "In 8.352 4.173 35.672", "Au 2.087 4.172 37.694", "Au -0.001 4.172 39.647", "Au 6.264 4.171 41.641", "Au -0.001 6.261 37.509", "Au 6.264 6.260 39.666", "Au 4.176 6.259 41.650", "Au 6.264 4.172 37.694", "Au 4.176 4.172 39.647", "Au 2.088 4.171 41.641", "Au 4.175 6.261 37.509", "Au 2.087 6.260 39.666", "Au -0.001 6.259 41.650", "Au 2.088 2.082 43.654", "Au 0.000 2.081 45.658", "Au 6.265 2.080 47.652", "Au 4.174 2.080 49.652", "Au 2.064 2.080 51.664", "Au 0.000 8.347 43.646", "Au 6.265 8.346 45.652", "Au 4.177 8.346 47.648", "Au 2.086 8.345 49.652", "Au 8.330 8.345 51.664", "Au 2.088 6.259 43.654", "Au 0.000 6.258 45.658", "Au 6.265 6.257 47.652", "Au 4.174 6.256 49.652", "Au 2.064 6.256 51.664", "Au 0.000 4.170 43.646", "Au 6.265 4.170 45.652", "Au 4.177 4.169 47.648", "Au 2.086 4.168 49.652", "Au 8.330 4.168 51.664", "Au 6.265 2.082 43.654", "Au 4.177 2.081 45.658", "Au 2.088 2.080 47.652", "Au 8.351 2.080 49.652", "Au 6.241 2.080 51.664", "Au 4.176 8.347 43.646", "Au 2.089 8.346 45.652", "Au 0.000 8.346 47.648", "Au 6.262 8.345 49.652", "Au 4.153 8.345 51.664", "Au 6.265 6.259 43.654", "Au 4.177 6.258 45.658", "Au 2.088 6.257 47.652", "Au 8.351 6.256 49.652", "Au 6.241 6.256 51.664", "Au 4.176 4.170 43.646", "Au 2.089 4.170 45.652", "Au 0.000 4.169 47.648", "Au 6.262 4.168 49.652", "Au 4.153 4.168 51.664"], "doped": ["P 4.171 6.384 7.778", "In 6.073 2.080 9.055", "P 6.257 4.172 10.524", "In 8.347 0.026 12.004", "P 8.346 2.090 13.500", "In 2.068 6.265 14.956", "P 2.080 -0.001 16.433", "P 4.171 1.966 7.393", "In 6.446 6.257 9.055", "P 6.260 8.349 10.524", "In 8.347 4.153 12.003", "P 8.346 6.266 13.460", "In 2.093 2.088 14.956", "P 2.080 4.176 16.433", "P 8.348 6.140 7.393", "In 2.270 2.080 9.055", "P 2.083 4.172 10.524", "In 4.170 8.330 12.003", "P 4.169 2.089 13.460", "In 6.270 6.264 14.956", "P 6.257 -0.001 16.433", "P 8.348 2.206 7.778", "In 1.896 6.257 9.055", "P 2.080 8.349 10.524", "In 4.170 4.203 12.003", "P 4.169 6.266 13.500", "In 6.245 2.088 14.956", "P 6.257 4.176 16.433", "H 4.171 7.615 7.083", "H 4.171 5.523 6.661", "H 4.171 3.371 7.174", "H 8.348 7.545 7.171", "H 8.348 3.435 7.079", "H 8.348 1.341 6.664", "In 4.168 4.178 17.911", "P 4.168 6.263 19.391", "In 6.254 2.085 20.864", "P 6.256 4.173 22.342", "In 8.344 -0.002 23.820", "P 8.344 2.084 25.300", "In 2.077 6.260 26.772", "P 2.079 -0.007 28.251", "In 4.166 4.180 29.730", "In 4.168 8.348 17.910", "P 4.168 2.086 19.384", "In 6.258 6.262 20.865", "P 6.256 -0.003 22.342", "In 8.344 4.171 23.820", "P 8.343 6.261 25.294", "In 2.080 2.083 26.776", "P 2.079 4.173 28.251", "In 4.166 -0.016 29.729", "In 8.345 4.172 17.910", "P 8.345 6.263 19.385", "In 2.081 2.086 20.865", "P 2.079 4.173 22.342", "In 4.167 -0.005 23.819", "P 4.167 2.084 25.296", "In 6.256 6.260 26.772", "P 6.254 -0.007 28.251", "In 8.343 4.168 29.728", "In 8.345 0.001 17.910", "P 8.345 2.086 19.390", "In 2.078 6.262 20.865", "P 2.079 -0.003 22.342", "In 4.167 4.173 23.819", "P 4.167 6.261 25.297", "In 6.253 2.083 26.776", "P 6.254 4.173 28.251", "In 8.343 -0.004 29.728", "P 8.344 6.259 31.201", "In 2.090 2.082 32.675", "P 2.069 4.164 34.165", "In 4.170 8.345 35.679", "P 4.167 6.259 31.222", "In 6.246 2.081 32.673", "P 6.269 4.163 34.165", "In 8.346 8.515 35.728", "Au 2.069 8.374 37.690", "Au -0.005 8.346 39.650", "Au 6.260 8.337 41.632", "Pt -0.005 2.082 37.634", "Au 6.265 2.082 39.676", "Au 4.173 2.082 41.638", "Au 6.273 8.375 37.690", "Au 4.172 8.350 39.636", "Au 2.087 8.337 41.632", "Au 4.171 2.082 37.509", "Au 2.080 2.082 39.675", "Au -0.003 2.082 41.669", "P 8.344 2.082 31.206", "In 2.067 6.258 32.692", "P 2.069 8.353 34.165", "In 4.170 4.174 35.681", "P 4.167 2.082 31.191", "In 6.268 6.258 32.691", "P 6.269 8.352 34.165", "In 8.346 4.000 35.726", "Au 2.069 4.143 37.690", "Au -0.004 4.173 39.651", "Au 6.260 4.180 41.632", "Au -0.005 6.258 37.482", "Au 6.262 6.258 39.634", "Au 4.173 6.258 41.638", "Au 6.273 4.143 37.690", "Au 4.172 4.168 39.635", "Au 2.087 4.180 41.632", "Au 4.172 6.260 37.524", "Au 2.083 6.259 39.635", "Au -0.003 6.259 41.637", "Au 2.091 2.081 43.647", "Au -0.001 2.081 45.651", "Au 6.267 2.080 47.650", "Au 4.174 2.080 49.652", "Au 2.064 2.080 51.664", "Au -0.002 8.340 43.641", "Au 6.264 8.346 45.650", "Au 4.176 8.346 47.649", "Au 2.086 8.345 49.652", "Au 8.330 8.345 51.664", "Au 2.088 6.258 43.651", "Au -0.001 6.258 45.658", "Au 6.266 6.257 47.652", "Au 4.174 6.257 49.652", "Au 2.064 6.257 51.664", "Au -0.002 4.176 43.641", "Au 6.264 4.169 45.650", "Au 4.176 4.168 47.649", "Au 2.086 4.168 49.652", "Au 8.330 4.168 51.664", "Au 6.258 2.081 43.647", "Au 4.176 2.081 45.658", "Au 2.086 2.080 47.650", "Au 8.351 2.080 49.652", "Au 6.241 2.080 51.664", "Au 4.175 8.347 43.640", "Au 2.088 8.346 45.650", "Au 0.000 8.346 47.647", "Au 6.262 8.345 49.652", "Au 4.153 8.345 51.664", "Au 6.261 6.258 43.651", "Au 4.176 6.257 45.657", "Au 2.087 6.257 47.652", "Au 8.351 6.257 49.652", "Au 6.241 6.257 51.664", "Au 4.175 4.168 43.640", "Au 2.088 4.169 45.650", "Au 0.000 4.168 47.647", "Au 6.262 4.168 49.652", "Au 4.153 4.168 51.664"]}, "run_times": ["r²SCAN relaxation in our DFT code, 11 runs (150 to 151 atoms): 396 to 837 s each on 16 vCPUs (AMD EPYC).", "search of the dopant's sites with the learned potential PET-MAD (150 atoms): 338 s on 16 vCPUs (AMD EPYC).", "r²SCAN single point in our DFT code, 15 runs (1 to 150 atoms): 11 to 875 s each on 16 vCPUs (AMD EPYC).", "HSE06 single point in our DFT code, 4 runs (150 atoms): 518 to 855 s each on 60 vCPUs (Intel Xeon).", "HSE06 single point in our DFT code, 4 runs (150 atoms): 279 to 310 s each on 32 vCPUs (AMD EPYC).", "r²SCAN relaxation in our DFT code, 6 runs (300 atoms): 406 to 597 s each on 32 vCPUs (AMD EPYC).", "r²SCAN single point in our DFT code, 3 runs (300 atoms): 338 to 699 s each on 32 vCPUs (AMD EPYC).", "r²SCAN band edges of a bulk crystal in our DFT code, 2 runs (2 atoms): 6 to 7 s each on 16 vCPUs (AMD EPYC).", "HSE06 band edges of a bulk crystal in our DFT code (2 atoms): 11 s on 16 vCPUs (AMD EPYC)."]}